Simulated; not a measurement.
{"formula": "AgAlSe2", "space_group": "I-42d", "property": "point defect", "of": {"defect": "Ho on Ag's site"}, "method": {"name": "HSE06 supercell at one k-point, with the atoms held where r²SCAN left them after a search in PBEsol, and corrected for its size, with the 4f electrons of Ho held in the core, as many as Ho³⁺ has", "program": "VASP 6.6.1, with our DFT code for the band gap and the permittivities, and pydefect 0.10.1 for the correction", "known_error": "This sort of defect wasn't checked systematically, but donors' levels deeper than 0.1 eV were 0.3 eV from measured ones on average, and anion vacancies' 0.5 eV; any level at which the 4f shell of Ho gains or loses an electron is missing, and so is any charge that needs one."}, "notes": ["Charges from +2 to 0 were calculated, in a supercell of 48 atoms whose images lie 11.0 Å apart. There, at one k-point, VASP relaxed eleven defect structures with PBEsol, and then, with r²SCAN, the best at each charge that the defect held. A relaxation stops, often at its first step in the second functional, once it is predicted to gain under 4 meV more in the first or 8 meV in the second, and that gain is counted. One that runs out of steps may have up to 50 meV left. The size correction (after Kumagai and Oba) uses a static permittivity of 8.2 to 8.6 by axis.", "Only the nearest neighbours are listed, so longer bonds may be left out.", "The remaining notes are on the crystal's structure and ground state.", "r²SCAN puts Cu's and Ag's filled d levels too high, so such a compound's gap is typically 0.6 to 1.1 eV too narrow, and can close."], "caution": "Some of these results are doubtful; see the notes after them.", "values": {"host_band_gap_eV": 2.31, "stable_charges": null, "transition_levels": [{"charges": "+2/0", "above_valence_band_eV": null, "below_conduction_band_eV": null}]}, "structure": {"cell": {"a": 6.001, "c": 10.935}, "sites": [["Ag", "4a", 0, 0, 0], ["Al", "4b", 0, 0, 0.5], ["Se", "8d", 0.2875, 0.25, 0.125]], "relaxed_in": "r²SCAN", "starting_structure": "a measured one from the Crystallography Open Database"}, "ground_state": {"method": "r²SCAN", "program": "our DFT code", "energy_above_hull_meV_per_atom": 0, "magnetic_order": "none"}, "notes_on_the_results": {"notes": ["VASP then ran HSE06 on four of the defect's structures and on the perfect cell, with the atoms held. Those are the states that were stable in r²SCAN or might become so, and the hybrid hasn't tested any other charge. The valence-band top is the perfect cell's highest level, moved by r²SCAN's step from its k-point to the true top, and the gap of 2.3 eV is HSE06's by our DFT code.", "As the Fermi level rises through the gap, the defect's charge seems to go from +2 to 0. (+2/0) isn't settled: at a charge of +1, the study in r²SCAN traps its electron, and the hybrid binds it less than that study does, and by under 0.6 eV if at all, on a structure from that study. Whatever that state's energy, the charges +2 and 0 cross 2.02 eV above the valence-band top and 0.28 eV below the conduction-band bottom. The charge of 0 may not be stable at all, since the state at a charge of +1 may lie lower. No negative state was found to be stable in the gap.", "Counting from the valence-band top, the study from r²SCAN's energies, in the same gap, has (+2/0) at 1.88 eV.", "At a charge of +2, it has 4 Se at 2.74 Å, where Ag had 4 Se at 2.66 Å. At a charge of 0, it has 4 Se at 2.70 to 2.85 Å and 1 Ag at 2.83 Å, where Ag had 4 Se at 2.66 Å, and lies 0.3 Å off the site, and one Ag atom has moved 1.6 Å towards the defect's site.", "The 4f electrons of Ho are held in the core, so any band edge, level or trapping that they would bring is left out. No run was made at a negative charge, since the search stops where PBEsol shows no level of the defect's own for more electrons, so such a state isn't ruled out.", "These further numbers aren't settled. A state at a charge of +1 isn't counted, since a carrier is bound less than in the study in r²SCAN. If it is counted, then by HSE06's own states, at +2, +1 and 0, the metastable (+2/+1) lies 0.16 eV below the conduction-band bottom."]}, "run_times": {"this_property": ["Our DFT code, r²SCAN single point (8 atoms, 75 k-points): 19 s on 4 vCPUs (Intel Xeon).", "Our DFT code, HSE06 single point with band energies (8 atoms, 75 k-points, bands at 2 k-points): 33 s on 16 vCPUs (Intel Xeon).", "Our DFT code, r²SCAN single point with band energies (8 atoms, 5×5×5 k-mesh, bands at 4 k-points): 10 s on 4 vCPUs (Intel Xeon).", "Our DFT code, r²SCAN DFPT Γ-point phonons, permittivity and Born charges with their ground state (8 atoms, 75 k-points, 672-point k-mesh for the field's response in a reduced basis): 12 min on 16 vCPUs (Intel Xeon).", "pydefect, finite-size charge corrections, 13 runs: 2 to 3 s each on 4 vCPUs (AMD EPYC), summing to 28 s.", "Its runs, timed or not, include those on the perfect crystal, and the semilocal search for the defect's structures."]}}